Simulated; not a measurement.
{"formula": "BaLa2CdO5", "space_group": "I4/mcm", "property": "spin–orbit splittings at the band edges", "method": {"name": "r²SCAN with spin–orbit coupling", "program": "dft", "known_error": "In our tests on 11 semiconductors with no atom heavier than tellurium, r²SCAN's split-off energies were typically 5% under the measured ones (in Carrier and Wei, arXiv:cond-mat/0403409), while its gaps are usually too narrow, and its spin splittings have had only one test against measurement (Sakano et al., arXiv:1205.3005)."}, "notes": ["The bands, and so the gap, were made self-consistent with spin–orbit coupling, with no atom moved.", "The crystal has an inversion, which with time reversal keeps every level twofold, so no band's spins are split.", "Coordinates of k are in the reciprocal axes of the conventional cell.", "The remaining notes are on the crystal's structure and ground state.", "The gap in r²SCAN is typically 20 to 30% too narrow, by our tests."], "structure": {"cell": {"a": 6.942, "c": 12.258}, "sites": [["Ba", "4a", 0, 0, 0.25], ["La", "8h", 0.1744, 0.6744, 0], ["Cd", "4b", 0, 0.5, 0.25], ["O", "4c", 0, 0, 0], ["O", "16l", 0.1546, 0.6546, 0.3726]], "relaxed_in": "r²SCAN", "starting_structure": "a calculated one from the Alexandria database"}, "values": {"r²SCAN_gap_without_the_coupling_eV": 3.29, "r²SCAN_gap_with_the_coupling_eV": 3.26, "valence_top_at": "Γ", "conduction_bottom_at": "zone-boundary point k = (0, 0, 1)", "valence_spin_splitting_meV": 0, "valence_spin_splitting_coefficient_α_eV_Å": 0, "conduction_spin_splitting_meV": 0, "conduction_spin_splitting_coefficient_α_eV_Å": 0}, "ground_state": {"method": "r²SCAN", "program": "dft", "energy_above_hull_meV_per_atom": 52, "magnetic_order": "none"}, "notes_on_the_results": {"notes": ["Without the coupling, neither edge is a threefold level that lies clear of the other bands, so no split-off energy is given."]}, "run_times": {"this_property": ["r²SCAN+SOC single point with band energies (18 atoms, 32 k-points, with a search for the band edges over many further k-points): 31 s on 16 vCPUs (Intel Xeon)."]}}